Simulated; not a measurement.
{"formula": "Ba4Nb2O9", "space_group": "P6_3/m", "property": "core-level shift in X-ray photoemission", "of": {"line": "Nb 3d", "reference": "niobium, in space group 229"}, "method": {"name": "r²SCAN without spin–orbit coupling, with a core electron taken out of one atom in a supercell of 90 atoms, and the valence electrons relaxed (ΔSCF). Our own script subtracts the reference crystal's result", "program": "VASP 6.6.1, with our DFT code and pydefect 0.10.1 for a charged supercell's images", "known_error": "In our tests on 16 lines of oxides with a gap, 11 shifts were 0.4 to 1.5 eV above the measured ones, by 1.1 on average, and the others, which were Ti's and those of the narrow-gap Bi₂O₂Se, were up to 0.8 below them."}, "notes": ["The hole leaves the supercell charged. The screening part includes a correction of +0.41 eV for its periodic images, with the electrons' permittivity of 3.5 to 3.9 that our DFT code gives in r²SCAN.", "Counted from the valence band's top, as the known error's measurements of such crystals are too, a shift tells as much of that top as of the atom's charge. Counted from the Fermi level, as most spectra are, the line would lie higher by up to that top's real distance from the conduction band. The top is r²SCAN's, whose error differs between kinds of state, so a small shift between two crystals with unlike tops may be the functional's.", "A positive shift is a higher binding energy than the reference's. The initial-state part is from the level's depth in the ground state, and the screening part is positive where the hole is screened less well than in the reference. Satellites, vibrations and surfaces are left out.", "The level's depth is from the crystal's own cell, and the screening part from two runs of the supercell with the same settings, with the hole and without. There the hole's atom is a species of its own, and the others may have softer PAW files.", "The reference was calculated at its measured structure.", "The remaining notes are on the crystal's structure and ground state.", "In a wide-gap oxide of Ti, V, Nb, Ta, Mo or W, the gap in r²SCAN is typically 0 to 15% below the measured edge of absorption, by our tests."], "values": {"binding_energy_from_the_valence_band_top_eV": 204.39, "binding_energy_shift_eV": 2.09, "initial_state_part_eV": 0.07, "screening_part_eV": 2.02, "counted_from": "the valence band's top", "reference_counted_from": "the Fermi level"}, "structure": {"cell": {"a": 6.089, "c": 16.547}, "sites": [["Ba", "2a", 0, 0, 0.25], ["Ba", "2b", 0, 0, 0], ["Ba", "4f", "1/3", "2/3", 0.1351], ["Nb", "4f", "1/3", "2/3", 0.6591], ["O", "6h", 0.4733, 0.0431, 0.25], ["O", "12i", 0.1101, 0.3553, 0.6088]], "relaxed_in": "r²SCAN", "starting_structure": "a calculated one from the Materials Project"}, "ground_state": {"method": "r²SCAN", "program": "our DFT code", "energy_above_hull_meV_per_atom": 0, "magnetic_order": "none"}, "run_times": {"this_property": ["Our DFT code, r²SCAN DFPT permittivity and Born charges with their ground state (30 atoms, 32 k-points, 32-point k-mesh for the density and further k-points of its own for the field's response): 25 s on 16 vCPUs (AMD EPYC).", "pydefect, image-charge correction: 2 s on 4 vCPUs (AMD EPYC).", "Its runs, timed or not, include those on its reference."]}}